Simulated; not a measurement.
{"formula": "Cs2TlInCl6", "space_group": "Fm-3m", "property": "electric field gradients and quadrupole couplings", "method": {"name": "r²SCAN+rVV10", "program": "dft", "known_error": "In our tests on 74 crystals, 83 quadrupole couplings of various elements lay typically 10% from the measured ones, and within 25% four times in five, though small ones can be far off."}, "notes": ["The gradients are for atoms at rest. Vzz is the tensor's principal value of largest size. A coupling is the size of eQVzz/h, for the isotope's tabulated quadrupole moment Q (Stone, IAEA, INDC(NDS)-0833, 2021).", "Spin–orbit coupling is left out, which can move the gradients at and beside Tl and In. In our tests it moved some heavy elements' by next to nothing, and Bi's in Bi₂Se₃ by over half.", "The remaining notes are on the crystal's structure and ground state.", "Without spin–orbit coupling, the gap in r²SCAN+rVV10 of a halide of Tl or Pb is typically about 10% too narrow."], "structure": {"cell": {"a": 10.981}, "sites": [["Cs", "8c", 0.25, 0.25, 0.25], ["Tl", "4a", 0, 0, 0], ["In", "4b", 0.5, 0.5, 0.5], ["Cl", "24e", 0.271, 0, 0]], "relaxed_in": "r²SCAN+rVV10", "starting_structure": "a calculated one from the Materials Project"}, "values": {"sites": {"Cs": {"Vzz_1e21_V_per_m2": 0.0}, "Tl": {"Vzz_1e21_V_per_m2": 0.0}, "In": {"Vzz_1e21_V_per_m2": 0.0}, "Cl": {"Vzz_1e21_V_per_m2": 11.5, "asymmetry": 0.0, "Vzz_axis": "along ⟨100⟩ (towards a neighbouring In)", "isotope": "35Cl", "quadrupole_coupling_size_MHz": 22.7, "highest_NQR_line_MHz": 11.3}}}, "ground_state": {"method": "r²SCAN+rVV10", "program": "dft", "energy_above_hull_meV_per_atom": 18, "magnetic_order": "none"}, "notes_on_the_results": {"notes": ["Among the atoms of Cl, Vzz lies along 3 different directions.", "By Löwdin's projections, Cl's p orbital along the axis of Vzz holds 1.67 electrons, and the two across it 1.89 each on average. These counts move charge from anions to cations, so they compare only between sites with like neighbours, and to about 0.03 electron. In our tests such counts followed large changes of a gradient, but not always those of about 10%."]}, "run_times": {"this_property": ["r²SCAN+rVV10 single point with electric field gradients (10 atoms, 5×5×5 k-mesh): 12 s on 4 vCPUs (Intel Xeon).", "r²SCAN+rVV10 single point (10 atoms, 5×5×5 k-mesh): 20 s on 4 vCPUs (Intel Xeon).", "Together these used 2.1 vCPU-minutes."]}}